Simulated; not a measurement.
{"formula": "Ba3Zn2Sb4", "space_group": "C2/m", "property": "Bader charges", "method": {"name": "r²SCAN+rVV10, with Bader's analysis of the density", "program": "our DFT code", "known_error": "In our tests on over 100 crystals, our DFT code's and VASP's mean charges of an element differed by 0.01 e in the median, and by about 0.3 e at most, in perchlorates, where our DFT code's match a calculation with all the electrons."}, "notes": ["Sites are numbered by element in the order of the structure's list, and are given only where an element's atoms differ by 0.05 e or more.", "A Bader charge is not an oxidation state: in a salt it's usually smaller, and in an alloy it also counts how the atoms share the space.", "Our own script averages the atoms' charges, and gives any maximum of the density on a bond between two like atoms of a non-metal or metalloid to those atoms.", "Electrons between the atoms, as in an electride, count as an atom's unless the density has a maximum there.", "The values leave out spin–orbit coupling."], "caution": "The crystal's structure or ground state is in some doubt; see the notes after the results.", "structure": {"cell": {"a": 13.456, "b": 4.691, "c": 9.933, "beta": 114.21}, "sites": [["Ba", "2a", 0, 0, 0], ["Ba", "4i", 0.3792, 0, 0.3139], ["Zn", "4i", 0.306, 0, 0.6519], ["Sb", "4i", 0.1082, 0, 0.3979], ["Sb", "4i", 0.2938, 0, 0.9209]], "relaxed_in": "r²SCAN+rVV10", "starting_structure": "a calculated one from the Alexandria database"}, "values": {"mean_charges_e": {"Ba": 1.26, "Zn": 0.18, "Sb": -1.04}, "charges_of_unlike_sites_e": {"Sb1": -1.11, "Sb2": -0.96}, "mean_basin_volumes_Å3": {"Ba": 28.8, "Zn": 18.9, "Sb": 40.5}}, "ground_state": {"method": "r²SCAN+rVV10", "program": "our DFT code", "energy_above_hull_meV_per_atom": 97, "magnetic_order": "antiferromagnetic"}, "notes_on_the_results": {"notes": ["The remaining notes are on the crystal's structure and ground state.", "Another structure of this formula, one built by analogy with a form of Ba₃Cd₂Sb₄, in space group C2/m too but with its atoms arranged differently, lies 87 meV per atom below the crystal.", "Only some starts reach its moments, and DFT often gives such a metal moments that the real one lacks, so this one's may not be real."]}, "run_times": {"this_property": ["Our DFT code, r²SCAN+rVV10 single point with Bader charges (18 atoms, 192 k-points, spin-polarised): 3.1 min on 16 vCPUs (Intel Xeon)."]}}